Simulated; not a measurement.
{"formula": "Ca3Fe4Ge4", "space_group": "I-43m", "property": "plasma frequency and Fermi velocity", "method": {"name": "r²SCAN", "program": "The DFT code and BoltzTraP2 26.3.1", "known_error": "In our tests on 28 metals, its plasma frequencies missed the measured ones by 13% in the median and were mostly too high, most of all in the magnets Fe and FeSn, at 1.7 and 2.6 times the measured."}, "notes": ["BoltzTraP2 interpolated the bands from 28 irreducible k-points. The sums over the Fermi surface are at 300 K, without spin–orbit coupling. The plasma frequency is Drude's, unscreened. All electrons are taken to have one mean free path λ, which isn't calculated. Correlations that make electrons heavier are left out.", "These are the figures of the magnetic order that is given, and can change much with that order.", "The remaining notes are on the crystal's structure and ground state.", "r²SCAN puts the magnetic metals Cr, Fe and Co too low in energy beside many of their compounds, so one that has been made can seem unstable, most of all where that element is among its competing phases.", "r²SCAN can give a metal moments that are too large, or that the real one lacks, and can choose the wrong order."], "caution": "The crystal's structure or ground state is in some doubt; see the notes after the results.", "structure": {"cell": {"a": 7.477}, "sites": [["Ca", "6b", 0, 0.5, 0.5], ["Fe", "8c", 0.119, 0.119, 0.119], ["Ge", "8c", 0.3033, 0.3033, 0.3033]], "relaxed_in": "r²SCAN", "starting_structure": "a calculated one from the Alexandria database"}, "values": {"plasma_frequency_eV": 1.18, "rms_fermi_velocity_1e5_m_per_s": 1.23, "resistivity_times_mean_free_path_1e-16_ohm_m2": 48.6}, "ground_state": {"method": "r²SCAN", "program": "dft", "energy_above_hull_meV_per_atom": 99, "magnetic_order": "antiferromagnetic", "kind_of_order_is_decided_in_this_method": false}, "notes_on_the_results": {"notes": ["On their own k-mesh, these sums have 0.67 states per eV and atom at the Fermi level.", "The remaining notes are on the crystal's structure and ground state.", "The magnetic order is undecided, since the lowest states are too close to rank with confidence."]}, "run_times": {"this_property": ["r²SCAN single point with band energies, 3 runs (22 atoms, 256 k-points, spin-polarised): from 17 s (bands at 19 k-points) to 4.6 min (bands at 320 k-points) on 16 vCPUs (AMD EPYC), summing to 5.4 min.", "BoltzTraP2, band interpolation and Boltzmann transport, 2 runs (22 atoms, 16 bands): 3 s (19 irreducible k-points) and 4 s (28 irreducible k-points) on 4 vCPUs (AMD EPYC).", "Together these used 87 vCPU-minutes."]}}